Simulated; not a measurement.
{"formula": "AgInTe2", "space_group": "Pna2_1", "property": "spin–orbit splittings at the band edges", "method": {"name": "r²SCAN with spin–orbit coupling", "program": "dft", "known_error": "In our tests on 11 semiconductors with no atom heavier than tellurium, r²SCAN's split-off energies were typically 5% under the measured ones (in Carrier and Wei, arXiv:cond-mat/0403409), while its gaps are usually too narrow, and its spin splittings have had only one test against measurement (Sakano et al., arXiv:1205.3005)."}, "notes": ["The bands, and so the gap, were made self-consistent with spin–orbit coupling, with no atom moved.", "The remaining notes are on the crystal's structure and ground state.", "r²SCAN+rVV10 puts Cu's and Ag's filled d levels too high, so such a compound's gap is typically 0.6 to 1.1 eV too narrow, and can close.", "With spin–orbit coupling a gap in r²SCAN+rVV10 is usually too narrow, so it needn't be nearer the real one than the gap without."], "caution": "Some of these results are doubtful; see the notes after them.", "structure": {"cell": {"a": 7.846, "b": 9.11, "c": 7.488}, "sites": [["Ag", "4a", 0.0906, 0.1233, 0], ["In", "4a", 0.0777, 0.626, 0.0045], ["Te", "4a", 0.0786, 0.6299, 0.629], ["Te", "4a", 0.0852, 0.1206, 0.6298]], "relaxed_in": "r²SCAN+rVV10", "starting_structure": "a guess, made by putting other elements into another crystal's structure, and relaxing or resizing it with learned potentials"}, "values": {"r²SCAN_gap_without_the_coupling_eV": 0.68, "r²SCAN_gap_with_the_coupling_eV": 0.48, "valence_top_at": "Γ", "conduction_bottom_at": "Γ", "valence_spin_splitting_meV": 0, "valence_spin_splitting_coefficient_α_eV_Å": 0.14, "conduction_spin_splitting_meV": 0, "conduction_spin_splitting_coefficient_α_eV_Å": 0.23}, "measured": ["Measured on AgInTe2 (chalcopyrite, I-42d): band gap 0.96 eV.", "Measured on AgInTe2 (I-42d): band gap 1.0 eV."], "ground_state": {"method": "r²SCAN+rVV10", "program": "dft", "energy_above_hull_meV_per_atom": 6, "magnetic_order": "none"}, "notes_on_the_results": {"notes": ["r²SCAN's gap with the coupling, 0.48 eV, is well under HSE06's with spin–orbit coupling, 0.82, which can make the spin splittings many times too large.", "Without the coupling, the valence edge at Γ has three levels within 109 meV. With it, the second pair of levels there lies 66 meV lower than the first, and the third 684 meV lower. The closest fit to one threefold level has a split-off energy of 646 meV. That doesn't count as a value, since without the coupling another level lies 572 meV lower, and the coupling here may be strong enough to mingle the two.", "Without the coupling, the conduction edge isn't a threefold level that lies clear of the other bands, so it gets no split-off energy.", "Spins at the valence edge: the band's two branches lie within 1 meV of each other. Near Γ they part by 2αk, with a linear coefficient α of 0.14 eV Å along [1 0 0] and next to nothing across it. The spins keep mostly to one axis, along [0 1 0]. Their component along it makes up 96% of their squared length, with each direction of k weighted by its splitting squared. Rashba's pattern makes up 69% of the spins' squared length, with the same weights.", "Spins at the conduction edge: the band's two branches lie within 1 meV of each other. Near Γ they part by 2αk, with a linear coefficient α of 0.23 eV Å along [0 1 0], 0.15 along [1 0 0], and next to nothing at right angles to both. The spins circle round the point at right angles to k, in Rashba's pattern. Their component along any one axis makes up at most 70% of their squared length, with each direction of k weighted by its splitting squared. Rashba's pattern makes up 96% of the spins' squared length, with the same weights.", "The remaining notes are on the crystal's structure and ground state.", "The crystal lies 6 meV per atom above another structure of this formula, a measured one (COD 1509412) in space group I-42d."]}, "run_times": {"this_property": ["r²SCAN single point, 2 runs (16 atoms): 27 s (3×3×3 k-mesh) and 50 s (72 k-points) on 4 vCPUs (AMD EPYC).", "r²SCAN single point with band energies (16 atoms, 54 k-points, bands at 72 k-points): 48 s on 16 vCPUs (AMD EPYC).", "r²SCAN single point with band energies (16 atoms, 54 k-points, bands at 4 k-points): 42 s on 4 vCPUs (AMD EPYC).", "r²SCAN+SOC single point with band energies (16 atoms, 36 k-points, with a search for the band edges over many further k-points): 2.7 min on 16 vCPUs (AMD EPYC).", "Together these used 64 vCPU-minutes."]}}